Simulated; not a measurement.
{"formula": "SnTe", "space_group": "Pnma", "property": "point defect", "of": {"defect": "Te on Sn's site"}, "method": {"name": "r²SCAN+rVV10 supercell at one k-point, searched from several starting structures in PBEsol, corrected for its size, and set against HSE06's band edges", "program": "VASP 6.6.1, with our DFT code for the band edges and the permittivity, and pydefect 0.10.1 for the correction", "known_error": "This sort of defect wasn't checked systematically, but donors' levels deeper than 0.1 eV were 0.4 eV from measured ones on average, and anion vacancies' 0.6 eV; formation energies were 0.5 eV off for Schottky and Frenkel pairs, nearly all in halides, and a like calculation of neutral oxygen vacancies was 0.8 eV off."}, "notes": ["Charges from +2 to −2 were calculated, in a supercell of 48 atoms whose images lie 9.5 Å apart. There, at one mean-value k-point, away from Γ, VASP relaxed 22 defect structures with PBEsol, and then, with r²SCAN+rVV10, the best at each charge that the defect held. A relaxation stops, often at its first step in the second functional, once it is predicted to gain under 4 meV more in the first or 8 meV in the second, and that gain is counted. One that runs out of steps may have up to 50 meV left. The size correction (after Kumagai and Oba) uses a static permittivity of 26 to 54 by axis."], "caution": "Some of these results are doubtful; see the notes after them.", "values": {"host_band_gap_eV": 0.47, "stable_charges": [0, -2], "further_charges_may_be_stable": true, "transition_levels": [{"charges": "0/-2", "above_valence_band_eV": 0.41, "below_conduction_band_eV": 0.06}], "formation_energy_with_fermi_level_at_valence_band_top_eV": {"+2": 1.42, "+1": 1.27, "0": 1.24, "-1": 1.67, "-2": 2.05}, "formation_energy_with_fermi_level_in_mid_gap_eV": 1.24, "growth_for_these_energies": {"favours_the_defect": "most", "chemical_potentials_from_elements_at_0_K_eV": {"Te": -0.18, "Sn": -0.36}, "in_equilibrium_with": ["solid Sn₄Te₅ (structure by analogy)"]}, "opposite_growth": {"chemical_potentials_from_elements_at_0_K_eV": {"Te": -0.54, "Sn": 0.0}, "in_equilibrium_with": ["elemental Sn"], "adds_to_formation_energy_eV": 0.73}}, "structure": {"cell": {"a": 12.256, "b": 4.429, "c": 4.748}, "sites": [["Sn", "4c", 0.12, 0.25, 0.0922], ["Te", "4c", 0.358, 0.25, 0.0112]], "relaxed_in": "r²SCAN+rVV10", "starting_structure": "a calculated one from the Open Quantum Materials Database"}, "ground_state": {"method": "r²SCAN+rVV10", "program": "our DFT code", "energy_above_hull_meV_per_atom": 13, "magnetic_order": "none"}, "notes_on_the_results": {"notes": ["Aligned by the mean electrostatic potential, HSE06's valence-band top lies 0.11 eV below r²SCAN+rVV10's, and its conduction-band bottom 0.08 eV above r²SCAN+rVV10's, whose gap is 0.27 eV with the supercell's settings. These values leave out spin–orbit coupling, which narrows the ground state's gap by 0.08 eV. Unless it is said below, a deep level stays put while those edges move, so its depth changes by that edge's shift.", "The level (0/−2) takes more than one electron at once, but there the charge −1 lies 0.02 eV higher, so near that a negative U isn't shown. No positive state was found to be stable in the gap (though the crossing (+1/0) lies only 0.03 eV inside the valence band).", "At a charge of 0, it has 4 Te at 2.78 to 3.70 Å, where Sn had 5 Te at 2.94 to 3.55 Å (of which 1 Te is now 3.44 Å away), and lies 0.5 Å off the site. At a charge of −2, it has 2 Te at 2.82 to 3.09 Å and 2 Sn at 3.01 Å, where Sn had 5 Te at 2.94 to 3.55 Å (of which 3 Te are now 3.51 to 4.40 Å away), and lies 1.6 Å off the site.", "At a charge of +2 it or the atoms near it can rearrange, but the best such structure that was found misses being stable by 0.18 eV where it comes nearest: it has 5 Te at 2.78 to 3.66 Å, where Sn had 5 Te at 2.94 to 3.55 Å, and lies 0.4 Å off the site.", "That near the conduction-band bottom, and at so high a charge, (0/−2) may not lie in the gap at all, given the error of the correction for the cell's size. Not every starting structure settled in the search for a distortion that traps an electron at a charge of +2, so a lower state at a charge of +1 may have been missed.", "The charge +1 would be stable if its energy weren't taken to move with the valence-band top from r²SCAN to HSE06. In our runs HSE06 gave about two thirds of such defects a positive charge, so any level near that band may be wrong, and +1 may be stable.", "At a charge of +1, where it isn't stable, the last carriers may be the band's own, which only so small a cell holds near the defect. The level (0/−2) lies inside r²SCAN's own conduction band, and would leave the gap if it moved with that edge to HSE06's. Only the nearest neighbours are listed, so longer bonds may be left out.", "The remaining notes are on the crystal's structure and ground state.", "The crystal lies 13 meV per atom above another structure of this formula, a measured one (COD 4031692) in space group Fm-3m.", "In r²SCAN+rVV10, a gap as narrow as this crystal's is often half the real one, or less."]}, "run_times": {"this_property": ["Our DFT code, r²SCAN single point, 2 runs (8 atoms): 8 s (40 k-points) and 15 s (168 k-points) on 4 vCPUs (AMD EPYC).", "Our DFT code, r²SCAN single point with band energies (8 atoms, 100 k-points, bands at 121 k-points): 8 s on 16 vCPUs (AMD EPYC).", "Our DFT code, r²SCAN single point with band energies, 4 runs (8 atoms): from 10 s (72 k-points, bands at 4 k-points) to 14 s (100 k-points, bands at 10 k-points) on 4 vCPUs, summing to 48 s.", "Our DFT code, HSE06 single point with band energies (8 atoms, 72 k-points, bands at 8 k-points): 3.0 min on 16 vCPUs (AMD EPYC).", "Our DFT code, r²SCAN DFPT Γ-point phonons, permittivity and Born charges with their ground state (8 atoms, 168 k-points, further k-points of its own for the field's response): 1.7 min on 16 vCPUs (AMD EPYC).", "pydefect, finite-size charge corrections, 22 runs: 2 to 4 s each on 4 vCPUs, summing to 59 s.", "Its runs, timed or not, include those on the perfect crystal, and any on an element, but not those behind its hull of competing phases."]}}